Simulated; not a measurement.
{"formula": "Fe5Al8", "space_group": "I-43m", "property": "altermagnetism and spin splitting", "method": {"name": "r²SCAN", "program": "dft", "known_error": "Its classing of a given order agreed with a second analysis for all 137 antiferromagnets in our tests, so it is as sure as the calculated order and structure."}, "notes": ["In the calculated order, spins are parallel out to 2.69 Å, and opposed in all of the Fe1–Fe2 pairs at 4.13 Å and in none of the Fe1–Fe1 pairs at 4.20 Å. An element's sites are numbered as they come in the structure. The real crystal's pattern can be another.", "The remaining notes are on the crystal's structure and ground state.", "r²SCAN puts the magnetic metals Cr, Fe and Co too low in energy beside many of their compounds, so one that has been made can seem unstable, most of all where that element is among its competing phases.", "r²SCAN can give a metal moments that are too large, or that the real one lacks, and can choose the wrong order."], "values": {"is_altermagnet": false, "largest_spin_moment_within_a_sphere_μB": 2.39, "best_other_order_less_best_altermagnet_meV_per_magnetic_atom": -130}, "structure": {"cell": {"a": 8.81}, "sites": [["Fe", "8c", 0.1687, 0.1687, 0.1687], ["Fe", "12e", 0.3592, 0, 0], ["Al", "8c", 0.3945, 0.3945, 0.3945], ["Al", "24g", 0.1893, 0.1893, 0.4619]], "relaxed_in": "r²SCAN", "starting_structure": "a calculated one from the Materials Project"}, "ground_state": {"method": "r²SCAN", "program": "dft", "energy_above_hull_meV_per_atom": 43, "magnetic_order": "antiferromagnetic"}, "notes_on_the_results": {"notes": ["It isn't an altermagnet, since a translation takes one spin's atoms to the other's, which makes the two spins' bands the same at every k-point. Of the orders that were searched, the best altermagnet lies 130 meV per Fe higher. That compares the best order of each sort on the structure and k-points of the search's rougher runs, and so leaves out what each gains by relaxing."]}}